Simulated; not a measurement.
{"formula": "Sc6SiTe5", "space_group": "C2/m", "property": "band gap", "method": {"name": "HSE06, without phonons or spin–orbit coupling", "program": "dft", "known_error": "In our tests HSE06 left no gap in two magnets that are measured to have one of about 1 eV or more."}, "notes": ["The calculation keeps the crystal's symmetry, so it could miss a gap that needs orbitals or charges to order, or atoms to pair."], "caution": "Some of these results are doubtful; see the notes after them.", "structure": {"cell": {"a": 7.157, "b": 12.389, "c": 7.135, "beta": 109.5}, "sites": [["Sc", "4i", 0.2188, 0, 0.7675], ["Sc", "8j", 0.2237, 0.1489, 0.2268], ["Si", "2a", 0, 0, 0], ["Te", "2d", 0, 0.5, 0.5], ["Te", "4g", 0, 0.3349, 0], ["Te", "4h", 0, 0.1751, 0.5]], "relaxed_in": "r²SCAN", "starting_structure": "a guess, made by putting other elements into another crystal's structure, and relaxing or resizing it with learned potentials"}, "values": {"band_gap_eV": 0.0, "sizes_of_the_largest_moments_within_atomic_spheres_μB": {"Sc": 0.18}}, "ground_state": {"method": "r²SCAN", "program": "dft", "energy_above_hull_meV_per_atom": 4, "band_gap_eV": 0.0, "band_gap_with_spin_orbit_eV": 0.0, "magnetic_order": "ferromagnetic", "kind_of_order_is_decided_in_this_method": false}, "notes_on_the_results": {"notes": ["It isn't counted as a half-metal in HSE06: the majority spin has a gap of 0.10 eV, but the Fermi level lies at or beyond its lower edge.", "HSE06's run for the gap ends with other moments than the ground state's: the net moment per formula unit goes from 0.98 to 1.94 μB.", "The remaining notes are on the crystal's structure and ground state.", "The magnetic order is undecided, since the lowest states are too close to rank with confidence. DFT often gives a metal weak moments that the real one lacks, so this one's may not be real."]}, "run_times": {"this_property": ["HSE06 single point with band energies (12 atoms, 4×4×4 k-mesh, bands at 8 k-points, spin-polarised): 22 min on 16 vCPUs (AMD EPYC)."]}}